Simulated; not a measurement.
{"property": "core-level binding energies and their shifts (XPS)", "surface": "bare α-Al₂O₃(0001)", "species": "TaCl5 (tantalum pentachloride), adsorbed whole. Its Ta is bonded to 3 O of the surface; 3 of its Cl are each bonded to 1 Al of the surface.", "structure_from": "r²SCAN+rVV10 in our DFT code relaxed it, after a search with a learned potential. It's the lowest structure found in which the adsorbate stays whole, and its reactions, which may lead lower, weren't searched for. In that functional it lies at -2.98 eV from the clean slab and the free adsorbate.", "series": ["Core levels after adsorption of compounds of Ta on bare α-Al₂O₃(0001), changing the ligands", "Core levels after adsorption of the compounds MCl5 on bare α-Al₂O₃(0001), changing the central atom M", "Core levels after adsorption of TaCl5 on bare oxides, changing the oxide", "Core levels after adsorption of TaCl5 on α-Al₂O₃(0001), changing how the surface is ended"], "slab": "The slab was cut from the bulk crystal, with 4 Al–O₃–Al layers, of which the lowest is held. Its back is bare and relaxed. Here its cell has 56 Al, 84 O, Ta and 5 Cl in all, on 1.37 nm², which makes 0.73 of the added species per nm².", "definition": "A binding energy is the energy that takes one electron out of that atom's core shell, with the other electrons relaxed and the nuclei held, as in the main line of an X-ray photoelectron spectrum (XPS). It counts from the clean face's vacuum level, with the substrate's own lines held where they are on the clean face, as spectra are aligned in practice. A measured spectrum counts from the sample's Fermi level, and so lies several eV lower, so it's the distances between the lines here, the substrate's included, that compare with one. A shift is this line less the other, so that a positive one is a higher binding energy. Its initial-state part is the change in the depth of the shell's Kohn–Sham level without a hole, and its final-state part is the rest, which is negative where the hole is better screened. Satellites, multiplets and vibrations are left out.", "method": "Plane-wave PAW DFT in VASP 6.6.1, in r²SCAN, HSE06 and PBEsol, all on that one structure, with a cutoff of 450 eV, real-space projectors, Gaussian smearing of 0.05 eV, the Γ point, and the Coulomb kernel cut off across the vacuum. The PAW files are Al_GW, O, Ta_pv and Cl_GW. Each energy is the difference of two self-consistent total energies, with and without the hole (ΔSCF). The hole is spherical and has no spin, and the rest of the core is frozen. The runs have no spin. The electron leaves the slab. Our own classical correction turns the thin slab, with a hole in every cell, into a thick solid with one hole. It treats the hole as a charge in a layered dielectric (after Komsa and Pasquarello, Phys. Rev. Lett. 110, 095505, 2013), whose permittivity is the slab's own answer to a field in r²SCAN. With a hole the bands' fillings are held, with few or no empty bands, so VASP's warnings of too few bands and of their order are expected. The energy is minimised until a step gains under 3 meV, or for at most 16 steps (twice, if those still gain over 30), in PBEsol from the ground state's orbitals, and then in each other functional from the last one's. That aims at the state which grows out of the ground state, though where the hole pulls an empty level down, electrons can drift into it. Charges are Bader's, from critic2, and count the hole's own. They're only a rough guide to a shift, since a hole makes its atom's basin swell, and the border between two atoms of one element moves easily. So a species' gain of Bader electrons overstates what the hole draws from the slab, most of all where its atom is bonded to the surface. A bond here is a distance within about 0.4 Å of the sum of two covalent radii.", "scale": "The calculation gives only differences, so each functional is made to match one measured line of each element, which no shift depends on: Ta 4f7/2 at 21.6 eV from the Fermi level in tantalum (as given by the X-Ray Data Booklet), with HSE06 made to match r²SCAN on TaCl5 gas instead; Cl 2p3/2 at 207.39 eV in HCl gas (as given by Beach, 1985); O 1s at 539.9 eV in H2O gas (as given by Ozaki et al., 2016); Al 2p3/2 at 72.7 eV from the Fermi level in aluminium (as given by Preobrajenski et al., 2021), with HSE06 made to match r²SCAN on AlCl3 gas instead. ", "known_errors": "Our lab check was on OH, water and small molecules on oxides, half of them on TiO₂. r²SCAN missed 14 measured shifts between two lines of one element in one sample by 0.30 eV on average, or 11% of their mean size (HSE06 by 0.31 eV and PBEsol by 0.29 eV), and by 1.1 at most, and had the right sign in 14 of the 14 of 0.2 eV or more. It missed 4 distances between lines of unlike elements by 0.34 eV on average, or 0.16% (HSE06 by 0.26 eV and PBEsol by 0.53 eV), and by 0.5 at most. That met our own marks. It had no case like this one, with such a species on this sort of substrate, so these values' errors may be larger. A transition metal's own line in a compound is less sure: r²SCAN missed 6 measured shifts of Ti, Cr, Fe and Co between gases by 0.45 eV on average, or 18% (HSE06 by 0.30 eV). The scale of Ta and Al is set in a metallic crystal, and carries over to other materials less well. On such scales r²SCAN's binding energies of gases were off from measurements by -0.1 to +0.1 eV for Sn, -1.2 to -0.3 eV for Ti, -1.1 to -0.3 eV for Cr, +0.3 to +0.4 eV for Fe and +0.2 to +0.9 eV for Co (at most 0.3%), and no other element was tested. A distance between such a line and another element's has that error too, and shifts between like compounds should be surer. On the molecules by which we chose the PAW files, r²SCAN's shifts differed on average from those of all-electron PySCF, whose whole core relaxes, by 0.19 eV for Ta (6%; 3 molecules; 0.07 eV in the final-state part alone), 0.09 eV for Cl (3%; 7 molecules; 0.03 eV in the final-state part alone), 0.03 eV for O (2%; 8 molecules; 0.05 eV in the final-state part alone) and 0.15 eV for Al (6%; 6 molecules; 0.09 eV in the final-state part alone). In tests on a few insulators and semiconductors, a line moved by 0.03 eV on average and 0.16 at most with the holes twice as far apart, at the same coverage (21 holes, in PBEsol); by 0.03 eV on average and 0.10 at most with a thicker slab (9 holes, in PBEsol); by 0.01 eV on average and 0.08 at most with a finer k-mesh (15 holes, in PBEsol); by 0.03 eV on average and 0.13 at most with a cutoff of 600 eV and exact projectors (9 holes, in r²SCAN). Between our thin slabs of one compound, the distance of the substrate's own lines from each other varies by up to about 0.4 eV (0.7 in SrTiO₃). No shift of a surface species from a free molecule was checked against measurements, and such a one also has the error of the face's vacuum level. The lines are for this coverage, and include the field of the species in the other cells. In three PBEsol tests outside metals, a quarter of the coverage moved a line by 0.14 to 0.37 eV, or 14 to 27% of the species' change to the vacuum level. A line also depends on its structure: bonds 0.02 Å shorter moved one molecule's Hf 4f by 0.22 eV.", "substrate": {"about": "Its own lines are of a hole on one atom near the clean slab's middle, which is only 3 Å under its outermost atoms, moved by their initial-state shifts to the mean of that element's atoms there.", "binding_energy_eV": {"Al 2p3/2": {"r²SCAN": 78.69, "HSE06": 78.57, "PBEsol": 78.47}, "O 1s": {"r²SCAN": 535.34, "HSE06": 535.24, "PBEsol": 535.46}}, "electronic_permittivity_in_the_slab's_middle_in_r²SCAN": 3.2, "change_of_the_vacuum_level_from_the_clean_face's_in_r²SCAN_eV": 0.87}, "lines": [{"line": "Ta 4f7/2", "atom": "Ta1", "which_is": "Ta in TaCl5, bonded to 5 Cl, and to 3 O of the surface", "atoms_like_it_with_itself": 1, "bond_lengths_ang": {"Cl": [2.36, 2.44, 2.52, 2.57, 2.61], "surface O": [2.12, 2.17, 2.35]}, "height_over_the_clean_face's_outermost_heavy_atom_ang": 1.7, "rerun": "So r²SCAN and HSE06 were run again from r²SCAN's own ground state, which stops sooner, with less of that transfer, and those are the values here. Where a transfer is real, the first value may be the better one. PBEsol's correction for the images takes the new dipole too. At first r²SCAN gave 32.27 eV.", "doubt": "Its energy was slow to settle, probably as electrons drifted into a level that the hole pulls down. So every functional's value may include some or all of that transfer, and a measured line may be split, or lie higher. ", "binding_energy_eV": {"r²SCAN": 32.42, "HSE06": 32.49, "PBEsol": 31.78}, "shifts": [{"from": "free TaCl5's Ta bonded to 5 Cl", "eV": {"r²SCAN": -1.43, "HSE06": -1.36, "PBEsol": -1.47}, "initial-state_part_in_r²SCAN_eV": -0.02, "final-state_part_in_r²SCAN_eV": -1.41}], "in_r²SCAN": {"bader_charge_without_and_with_the_hole_e": [2.63, 2.29], "species'_gain_of_bader_electrons_with_the_hole": 0.55, "correction_for_the_hole's_images_already_included_eV": 2.39}}, {"line": "Cl 2p3/2", "atom": "Cl2", "which_is": "Cl in TaCl5, bonded to Ta, and to Al of the surface", "atoms_like_it_with_itself": 3, "bond_lengths_ang": {"Ta": [2.57], "surface Al": [2.19]}, "height_over_the_clean_face's_outermost_heavy_atom_ang": 2.4, "binding_energy_eV": {"r²SCAN": 204.76, "HSE06": 204.79, "PBEsol": 204.76}, "shifts": [{"from": "free TaCl5's Cl bonded to Ta (the mean of 5 such atoms, at 205.97 eV in r²SCAN, which lie from 205.54 to 206.26)", "eV": {"r²SCAN": -1.21, "HSE06": -1.21, "PBEsol": -1.2}, "initial-state_part_in_r²SCAN_eV": -0.47, "final-state_part_in_r²SCAN_eV": -0.74}], "in_r²SCAN": {"bader_charge_without_and_with_the_hole_e": [-0.68, 0.01], "species'_gain_of_bader_electrons_with_the_hole": 0.2, "range_of_the_like_atoms'_initial-state_shifts_from_this_one_eV": [-0.25, 0.01], "correction_for_the_hole's_images_already_included_eV": 2.46}}, {"line": "Cl 2p3/2", "atom": "Cl3", "which_is": "Cl in TaCl5, bonded to Ta", "atoms_like_it_with_itself": 1, "bond_lengths_ang": {"Ta": [2.44]}, "height_over_the_clean_face's_outermost_heavy_atom_ang": 4.1, "binding_energy_eV": {"r²SCAN": 202.83, "HSE06": 202.87, "PBEsol": 202.94}, "shifts": [{"from": "free TaCl5's Cl bonded to Ta (the mean of 5 such atoms, at 205.97 eV in r²SCAN, which lie from 205.54 to 206.26)", "eV": {"r²SCAN": -3.14, "HSE06": -3.13, "PBEsol": -3.02}, "initial-state_part_in_r²SCAN_eV": -2.16, "final-state_part_in_r²SCAN_eV": -0.98}], "in_r²SCAN": {"bader_charge_without_and_with_the_hole_e": [-0.54, 0.08], "species'_gain_of_bader_electrons_with_the_hole": 0.27, "correction_for_the_hole's_images_already_included_eV": 2.6}}, {"line": "Cl 2p3/2", "atom": "Cl4", "which_is": "Cl in TaCl5, bonded to Ta", "atoms_like_it_with_itself": 1, "bond_lengths_ang": {"Ta": [2.36]}, "height_over_the_clean_face's_outermost_heavy_atom_ang": 2.3, "binding_energy_eV": {"r²SCAN": 203.41, "HSE06": 203.44, "PBEsol": 203.46}, "shifts": [{"from": "free TaCl5's Cl bonded to Ta (the mean of 5 such atoms, at 205.97 eV in r²SCAN, which lie from 205.54 to 206.26)", "eV": {"r²SCAN": -2.56, "HSE06": -2.56, "PBEsol": -2.5}, "initial-state_part_in_r²SCAN_eV": -1.42, "final-state_part_in_r²SCAN_eV": -1.14}], "in_r²SCAN": {"bader_charge_without_and_with_the_hole_e": [-0.5, 0.07], "species'_gain_of_bader_electrons_with_the_hole": 0.22, "correction_for_the_hole's_images_already_included_eV": 2.46}}, {"line": "O 1s", "atom": "O5", "which_is": "surface O bonded to 3 Al, and to Ta of the species", "atoms_like_it_with_itself": 3, "bond_lengths_ang": {"Al": [1.8, 1.93, 2.03], "species Ta": [2.17]}, "height_over_the_clean_face's_outermost_heavy_atom_ang": 0.0, "binding_energy_eV": {"r²SCAN": 536.35, "HSE06": 536.32, "PBEsol": 536.44}, "shifts": [{"from": "the substrate's own line", "eV": {"r²SCAN": 1.01, "HSE06": 1.08, "PBEsol": 0.98}, "initial-state_part_in_r²SCAN_eV": 1.3, "final-state_part_in_r²SCAN_eV": -0.29}], "in_r²SCAN": {"bader_charge_without_and_with_the_hole_e": [-1.54, -0.93], "range_of_the_like_atoms'_initial-state_shifts_from_this_one_eV": [-0.28, 0.25], "correction_for_the_hole's_images_already_included_eV": 2.31}}, {"line": "Al 2p3/2", "atom": "Al6", "which_is": "surface Al bonded to 3 O, and to Cl of the species", "atoms_like_it_with_itself": 3, "bond_lengths_ang": {"O": [1.7, 1.7, 1.8], "species Cl": [2.23]}, "height_over_the_clean_face's_outermost_heavy_atom_ang": 0.3, "binding_energy_eV": {"r²SCAN": 78.92, "HSE06": 78.87, "PBEsol": 78.75}, "shifts": [{"from": "the substrate's own line", "eV": {"r²SCAN": 0.23, "HSE06": 0.3, "PBEsol": 0.27}, "initial-state_part_in_r²SCAN_eV": 0.06, "final-state_part_in_r²SCAN_eV": 0.17}], "in_r²SCAN": {"bader_charge_without_and_with_the_hole_e": [2.46, 2.88], "range_of_the_like_atoms'_initial-state_shifts_from_this_one_eV": [-0.19, 0.1], "correction_for_the_hole's_images_already_included_eV": 2.29}}], "agreement_of_the_functionals": {"shifts_whose_sign_they_agree_on": 6, "shifts_whose_sign_they_disagree_on": 0, "their_mean_span": "0.08 eV, or 5% of the shifts' mean size"}, "clean_face's_top_atoms'_binding_energies_in_r²SCAN_eV": ["Al bonded to 3 O, 0.0 Å deep: 79.04", "O bonded to 3 Al, 0.1 Å deep: 535.48", "Al bonded to 6 O, 1.0 Å deep: 78.19", "Al bonded to 6 O, 1.3 Å deep: 78.65"], "structure": {"about": "In Å, with z along the outward normal. The atoms with lines are numbered, and the rest of the species and the slab's nearest atoms follow.", "cell_ang": [[12.576, 0.0, 0.0], [-6.288, 10.891, 0.0], [0.0, 0.0, 21.0]], "atoms": ["Ta1 0.00 0.00 0.00", "Cl2 2.38 0.66 0.73", "Cl3 0.16 0.01 2.44", "Cl4 -2.23 -0.42 0.64", "O5 -0.87 -1.01 -1.71", "Al6 -0.63 -2.76 -1.35", "Cl 0.24 -2.42 0.67", "Cl -0.87 2.34 0.75", "O 0.87 -3.23 -1.99", "O -1.96 -3.70 -1.83", "Al -2.46 -0.53 -2.69", "Al 0.23 -0.06 -3.14", "O -0.06 1.32 -1.65", "Al 2.96 0.50 -1.38", "Al -1.65 2.17 -1.31", "O 1.53 -0.55 -1.70", "O -1.34 0.40 -3.96", "O -2.15 -1.98 -3.94", "O -3.58 -1.65 -1.84", "O 0.63 -1.61 -4.00", "O -2.81 1.04 -1.89", "Al -1.58 -5.23 -2.71", "O -0.06 -5.64 -1.84", "O 2.63 2.10 -1.91", "Al 2.01 -2.11 -2.72", "O -0.47 -4.28 -4.02", "Al 1.11 -4.70 -3.04", "O -1.87 3.73 -1.89", "Al -3.35 -3.14 -2.96", "O 4.47 -0.10 -1.85", "O 0.71 4.05 -1.82", "Al -0.68 -2.65 -4.86"]}, "run_times": ["the ground state of a slab in VASP, in PBEsol and then r²SCAN and then HSE06, with its answer to a field (146 atoms): 1,954 s on 16 vCPUs (Intel Xeon).", "a core hole of a slab in VASP, in PBEsol and then r²SCAN and then HSE06, 6 runs (146 atoms): 1,187 to 2,377 s each on 16 vCPUs (AMD EPYC, Intel Xeon).", "a core hole of a slab in VASP, in r²SCAN and then HSE06 (146 atoms): 2,700 s on 16 vCPUs (AMD EPYC)."]}